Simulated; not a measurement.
{"formula": "Ag2HgGeTe3S", "space_group": "Cm", "property": "spontaneous polarisation and its reversal", "method": {"name": "r²SCAN+rVV10, with a search for a non-polar structure from which the Berry phase could be followed, at 0 K", "program": "The DFT code, with our own scripts for that search", "known_error": "The error of these figures isn't known, since our tests against measurement counted no such run."}, "notes": ["Of two far references that were found, DFT was given only the one that a learned potential, PET-OMat, chose after relaxing each itself. No value here is the potential's.", "References were sought only in the crystal's primitive cell. An antipolar order that needs a larger cell wasn't tried, and could lie far lower, even below the crystal.", "The search can miss a real ferroelectric, as in our tests it did NaNO₂, which reverses by turning its groups.", "The values leave out spin–orbit coupling.", "The remaining notes are on the crystal's structure and ground state.", "r²SCAN+rVV10 puts Cu's and Ag's filled d levels too high, so such a compound's gap is typically 0.6 to 1.1 eV too narrow, and can close."], "caution": "Some of these results are doubtful; see the notes after them.", "values": {"spontaneous_polarisation_μC_per_cm2": null, "switching_barrier_upper_bound_meV_per_atom": null, "polar_well_depth_upper_bound_meV_per_atom": null, "ideal_switching_field_upper_bound_MV_per_cm": null}, "structure": {"cell": {"a": 8.753, "b": 8.765, "c": 7.413, "beta": 125.43}, "sites": [["Ag", "4b", 0, 0.217, 0], ["Hg", "2a", 0.4256, 0, 0.5103], ["Ge", "2a", 0.9636, 0, 0.5453], ["Te", "2a", 0.3332, 0, 0.8138], ["Te", "4b", 0.3771, 0.2689, 0.2792], ["S", "2a", 0.8436, 0, 0.7389]], "relaxed_in": "r²SCAN+rVV10", "starting_structure": "a calculated one from the Open Quantum Materials Database"}, "ground_state": {"method": "r²SCAN+rVV10", "program": "dft", "energy_above_hull_meV_per_atom": 37, "magnetic_order": "none"}, "notes_on_the_results": {"notes": ["This run failed a check, so its figures are only in these notes, as calculated, and aren't given as values. The non-polar structure that was found is so distant that, without a firm path to it, it says little of the polar well.", "No polarisation or barrier is given. The reference is a non-polar structure halfway to the reversed crystal, but it has no gap, or one under 0.15 eV, in r²SCAN+rVV10 (whose gaps are usually too narrow). Each atom is taken straight to a nearby place of its kind in the reversed copy, so routes on which a group turns far, and most on which layers slide, aren't tried.", "Relaxed with its symmetry held, the reference has space group P-1, and came out 138 meV per atom above the crystal.", "With its own axes and origin, it has a = 5.338 Å, b = 6.584 Å, c = 6.814 Å, alpha = 62.25°, beta = 89.96° and gamma = 79.58°, with Ag at 2i (0.0558, 0.7479, 0.5926), Hg at 1a (0, 0, 0), Ge at 1e (0.5, 0.5, 0), Te at 1h (0.5, 0.5, 0.5), Te at 2i (0.3596, 0.0196, 0.7238) and S at 1c (0, 0.5, 0).", "The search found only far references, which take a large shear, or a shift of over 1.2 Å for some atom or 0.56 Å as a root mean square. A real crystal may well not switch by so long a route."]}, "run_times": {"this_property": ["The learned potential PET-OMat, screening of polarisation-switching paths (8 atoms, 2 paths): 18 s on 4 vCPUs (AMD EPYC).", "r²SCAN+rVV10 relaxation, 2 runs (8 atoms): 33 s (210 k-points, 7 steps) and 57 s (100 k-points, 28 steps) on 16 vCPUs (AMD EPYC).", "r²SCAN+rVV10 single point (8 atoms, 441 k-points): 22 s on 16 vCPUs (AMD EPYC).", "Together these used 31 vCPU-minutes."]}}